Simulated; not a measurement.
{"formula": "MnGeAs2", "space_group": "I-42d", "property": "relaxed structure and ground state", "method": {"name": "r²SCANh", "program": "dft", "in_general": "The crystal is relaxed with density functional theory in a plane-wave PAW code, using r²SCANh, a hybrid of r²SCAN with a tenth of exact exchange, with spin. DFT starts from a learned potential's guess (PET-MAD or PET-OMat) where that lies near the starting structure, and from the starting structure too where the guess goes far. A few collinear magnetic orders are tried wherever a moment survives, and the relaxation keeps the starting symmetry unless such an order lowers it. All this is at 0 K, for perfectly ordered crystals, without zero-point energy, spin–orbit coupling, a Hubbard U or long-range dispersion forces. Here r²SCAN relaxes each crystal first and searches its magnetic orders. r²SCANh then relaxes it again on a coarser k-mesh, and its energy is corrected to the usual mesh by the change that r²SCAN shows between the two. That leaves an error of about 2 meV per atom in an insulator, and up to 20 in a metal. Where both functionals give a crystal no moments and a gap of over 0.15 eV, and r²SCAN shows that the coarser mesh displaces its structure, that is corrected in the same way."}, "values": {"volume_Å3_per_atom": 23.6, "density_g_per_cm3": 4.88, "formation_energy_eV_per_atom": -0.241, "band_gap_eV": 1.75, "least_direct_gap_eV": 2.0, "magnetic_order": "antiferromagnetic", "net_spin_moment_μB_per_formula_unit": 0.0, "largest_atomic_spin_moment_μB": 4.25}, "structure": {"cell": {"a": 5.845, "c": 11.055}, "sites": [["Mn", "4a", 0, 0, 0], ["Ge", "4b", 0, 0, 0.5], ["As", "8d", 0.2665, 0.25, 0.125]], "relaxed_in": "r²SCANh", "starting_structure": "a calculated one from the Alexandria database", "before_relaxation": {"space_group": "I-42d", "cell": {"a": 5.791, "c": 11.388}, "sites": [["Mn", "4a", 0, 0, 0], ["Ge", "4b", 0, 0, 0.5], ["As", "8d", 0.2445, 0.25, 0.125]]}}, "notes_on_the_results": {"notes": ["Relaxed MnGeAs₂: space group I-42d, 8 atoms in the primitive cell, 23.60 Å³ per atom, 4.88 g/cm³", "Neighbours: Mn has 4 As at 2.54 Å [MnAs₄ tetrahedron, angles 107 to 114°]. Ge has 4 As at 2.43 Å [GeAs₄ tetrahedron]. As has 2 Ge at 2.43 Å and 2 Mn at 2.54 Å.", "Formation energy: −0.241 eV per atom, from antiferromagnetic δ-Mn (space group Im-3m, not its usual form), Ge (space group Fd-3m) and grey As (space group R-3m).", "Magnetism: antiferromagnetic, with no net moment. Spins are opposed in all of the Mn–Mn pairs at 4.02 Å. The spins form alternating (001) layers, 2.8 Å apart. The moments within atomic spheres, whose radii are about 0.4 of each atom's shortest bond and so grow with it, are Mn ±4.25 μB. r²SCAN searched the magnetic orders from six collinear starts, and its best with opposed spins was then relaxed in r²SCANh, as were parallel spins. In r²SCANh it lies 92 meV per Mn below them. On r²SCANh's own k-mesh, which can miss the band edges, the parallel state's gap is 0.34 eV, against this one's 1.75. In r²SCAN itself, the best order with opposed spins lies 127 meV per Mn below parallel spins. The parallel state has little or no gap there.", "r²SCAN had relaxed the crystal to 23.45 Å³ per atom.", "Band gap (r²SCANh): 1.75 eV, indirect, from Γ to the zone-boundary point k = (0, 0, 1). The least direct gap is 2.00 eV, at Γ. On this structure r²SCAN's gap is 1.15 eV, and its least direct gap is 1.46 eV. Here k is in the reciprocal axes of the conventional cell."]}, "run_times": {"this_calculation": ["The learned potential PET-OMat, first guess at the structure, which DFT may not use (8 atoms): 14 s on 4 vCPUs (AMD EPYC).", "r²SCAN single point, 11 runs (8 atoms, spin-polarised): from 6 s (32 k-points) to 30 s (432 k-points) on 4 vCPUs (AMD EPYC), summing to 2.8 min.", "r²SCAN single point, 4 runs (16 atoms, spin-polarised, light settings): from 7 s (100 k-points) to 20 s (108 k-points) on 16 vCPUs (AMD EPYC), summing to 49 s.", "r²SCAN relaxation, 2 runs (8 atoms, spin-polarised, 5 steps): 6 s (75 k-points) and 10 s (200 k-points) on 16 vCPUs (AMD EPYC).", "r²SCANh single point, 2 runs (8 atoms, 32 k-points, spin-polarised): 34 to 61 s each on 16 vCPUs (AMD EPYC).", "r²SCANh single point, 2 runs (8 atoms, 32 k-points, spin-polarised): 65 s to 2.2 min each on 16 vCPUs.", "r²SCANh relaxation, 2 runs (8 atoms, 32 k-points, spin-polarised): 45 s (4 steps) and 69 s (5 steps) on 16 vCPUs.", "r²SCAN single point with band energies (8 atoms, 200 k-points, bands at 62 k-points, spin-polarised): 20 s on 16 vCPUs (AMD EPYC).", "r²SCAN single point with band energies, 3 runs (8 atoms, 200 k-points, spin-polarised): from 18 s (bands at 6 k-points) to 19 s (bands at 12 k-points) on 4 vCPUs (AMD EPYC), summing to 55 s.", "r²SCANh single point with band energies (8 atoms, 75 k-points, bands at 6 k-points, spin-polarised): 2.9 min on 16 vCPUs (Intel Xeon).", "Together these used 3.2 vCPU-hours."]}}